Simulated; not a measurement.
{"formula": "PuCu2P2", "space_group": "P-3m1", "property": "band gap", "method": {"name": "HSE06, without phonons or spin–orbit coupling", "program": "dft", "known_error": "In our tests HSE06 closed several narrow gaps, of up to 0.3 eV, and an optical one of 0.75 eV. A zero can also be false where the real crystal has a lower symmetry."}, "notes": ["The run keeps the crystal's symmetry, so it could miss a gap that needs orbitals or charges to order.", "The remaining notes are on the crystal's structure and ground state.", "A partly filled 5f shell has several states in r²SCAN, and a calculation can end in one that is up to 0.1 eV per atom above the lowest, with another gap and another ranking of the magnetic orders. In our tests, r²SCAN's volumes for metals with moments on plutonium ran from 6% too small to 10% too large.", "The ground state's moments on plutonium are the spins alone, without the orbital moments that spin–orbit coupling brings. The real moments on plutonium, and their order, may be quite different, and in many such metals they vanish.", "DFT can miss strong correlation in the 5f bands of plutonium, so the real states at the Fermi level may be quite different.", "r²SCAN can give a metal moments that are too large, or that the real one lacks, and can choose the wrong order."], "caution": "The crystal's structure or ground state is in some doubt; see the notes after the results.", "structure": {"cell": {"a": 3.918, "c": 6.38}, "sites": [["Pu", "1a", 0, 0, 0], ["Cu", "2d", "1/3", "2/3", 0.369], ["P", "2d", "1/3", "2/3", 0.7379]], "relaxed_in": "r²SCAN", "starting_structure": "a calculated one from the Alexandria database"}, "values": {"band_gap_eV": 0.0}, "ground_state": {"method": "r²SCAN", "program": "dft", "energy_above_hull_meV_per_atom": 0, "band_gap_eV": 0.0, "band_gap_with_spin_orbit_eV": 0.0, "magnetic_order": "antiferromagnetic"}, "notes_on_the_results": {"notes": ["The remaining notes are on the crystal's structure and ground state.", "In its magnetic order, a distortion shifts atoms by up to 0.03 Å, which is averaged out in the structure that is given.", "Spin–orbit coupling takes the ground state's density of states at the Fermi level from 0.46 to 0.85 per eV per atom. So large a change may come from a sharp peak, and is then unreliable."]}, "run_times": {"this_property": ["HSE06 single point with band energies (10 atoms, 105 k-points, bands at 14 k-points, spin-polarised): 21 min on 16 vCPUs (Intel Xeon).", "PBEsol+U single point, 3 runs (10 atoms, 18 k-points, spin-polarised): 11 s to 2.0 min each on 4 vCPUs (Intel Xeon), summing to 3.0 min.", "PBEsol+U search for the lowest filling of the orbitals (10 atoms, 18 k-points, spin-polarised, light settings): 3.0 min on 4 vCPUs (Intel Xeon).", "HSE06 single point with band energies, with its SCF unconverged, 6 runs (10 atoms, 105 k-points, bands at 14 k-points, spin-polarised): 3.0 to 8.4 min each on 16 vCPUs, summing to 30 min.", "Together these used 14 vCPU-hours."]}}